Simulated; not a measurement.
{"series": "on several surfaces: SiF₄ binds at X–H and loses F as HF", "what_changes": "the surface", "about": "These values are gathered from the members' own records, and the series may have further members that aren't given here. A pair of members is compared in the methods that have both. The methods disagree on it if two put it in opposite orders, each by more than any stated margin, and it's otherwise too close to tell if one is within that margin. Signs are counted likewise. A percentage is null where the mean size is within the margin. Agreement between methods doesn't show that they're right.", "quantities": [{"quantity": "the barrier from the lowest earlier minimum on the surface to the saddle, in eV", "methods_and_checks": [{"for": ["hydroxylated α-Al₂O₃(0001), with 15.3 bridging OH per nm²"], "about": "Plane-wave PAW DFT on slabs in VASP 6.6.1, with no zero-point terms. A learned potential proposed the structures, r²SCAN+rVV10 converged them, and any other method is a single point on those. This sort of step missed our check against measurements. Against 4 measured apparent activation energies, of silanes with silica's OH and of water with Al–CH₃, with zero-point terms added, r²SCAN+rVV10 was off by 0.27 eV on average (31% of their mean size), and too low in 2. On the same structures the error was 0.26 eV (30%) in HSE06-D3(BJ), 0.28 eV (33%) in rev-vdW-DF2, 0.48 eV (56%) in RPBE. Of 5 differences over 0.3 eV between those cases, r²SCAN+rVV10 had the right sign in 3, and was off by 0.45 eV (55%) on average. One reference was measured in supercritical CO₂, and one is our slope through two measured rates. No barrier of a metal precursor, or on a nitride, was checked. As a rough test of energies, one molecule's ligand exchanges in r²SCAN+rVV10 released this share of a whole cycle's measured heat, which includes the film's condensation: 72% for Al₂O₃. These checks, and any counts of repeated searches, are from calculations in our DFT code, another code. On our DFT code's structures for 81 cases, VASP's barriers and energies differed from that code's by a mean 0.016 eV in r²SCAN+rVV10 (1.4% of their mean size), by 0.009 eV or less in HSE06-D3(BJ) and RPBE (under 1%), and by 0.031 eV in rev-vdW-DF2 (3%). In the 38 quickest of 64 cases that were repeated whole, r²SCAN+rVV10's values differed by a median 0.013 eV (1%). But three of those searches ended with another path or site, and had values up to fourfold, or 1.5 eV, apart. RPBE has no dispersion term, so can put a state that dispersion binds, as it does a large adsorbed molecule, far too high. The methods' agreement is therefore also counted without it."}, {"for": ["α-cristobalite SiO₂(101) with 4.9 single silanols per nm²", "β-Si₃N₄(0001) with 6.0 NH₂ and 6.0 NH per nm²"], "about": "Plane-wave PAW DFT on slabs in VASP 6.6.1, with no zero-point terms. A learned potential proposed the structures, r²SCAN+rVV10 converged them, and any other method is a single point on those. This sort of step missed our check against measurements. Against 4 measured apparent activation energies, of silanes with silica's OH and of water with Al–CH₃, with zero-point terms added, r²SCAN+rVV10 was off by 0.27 eV on average (31% of their mean size), and too low in 2. On the same structures the error was 0.26 eV (30%) in HSE06-D3(BJ), 0.28 eV (33%) in rev-vdW-DF2, 0.48 eV (56%) in RPBE. Of 5 differences over 0.3 eV between those cases, r²SCAN+rVV10 had the right sign in 3, and was off by 0.45 eV (55%) on average. One reference was measured in supercritical CO₂, and one is our slope through two measured rates. No barrier of a metal precursor, or on a nitride, was checked. As a rough test of energies, one molecule's ligand exchanges in r²SCAN+rVV10 released this share of a whole cycle's measured heat, which includes the film's condensation: 72% for Al₂O₃. These checks, and any counts of repeated searches, are from calculations in our DFT code, another code. On our DFT code's structures for 81 cases, VASP's barriers and energies differed from that code's by a mean 0.016 eV in r²SCAN+rVV10 (1.4% of their mean size), by 0.009 eV or less in HSE06-D3(BJ) and RPBE (under 1%), and by 0.031 eV in rev-vdW-DF2 (3%). In the 38 quickest of 64 cases that were repeated whole, r²SCAN+rVV10's values differed by a median 0.013 eV (1%). But three of those searches ended with another path or site, and had values up to fourfold, or 1.5 eV, apart. RPBE has no dispersion term, so can put a state that dispersion binds, as it does a large adsorbed molecule, far too high. The methods' agreement is therefore also counted without it. A value “on a cluster” is a hybrid's on the slab, corrected to the named method on a cluster that is cut from it, and so isn't independent of that hybrid's."}], "members": [{"member": "hydroxylated α-Al₂O₃(0001), with 15.3 bridging OH per nm²", "note": "Its own record lists a doubt. A deeper minimum, in which a bond had already parted, isn't counted.", "r²SCAN+rVV10": 0.38, "HSE06-D3(BJ)": 0.38, "rev-vdW-DF2": 0.36, "RPBE": 0.39}, {"member": "α-cristobalite SiO₂(101) with 4.9 single silanols per nm²", "r²SCAN+rVV10": 0.79, "CCSD(T) on a cluster": 1.0, "HSE06-D3(BJ)": 0.86, "rev-vdW-DF2": 0.77, "RPBE": 1.24, "ωB97M-V on a cluster": 0.88}, {"member": "β-Si₃N₄(0001) with 6.0 NH₂ and 6.0 NH per nm²", "r²SCAN+rVV10": 1.1, "CCSD(T) on a cluster": 1.19, "HSE06-D3(BJ)": 1.08, "rev-vdW-DF2": 0.99, "RPBE": 0.93, "ωB97M-V on a cluster": 1.16}], "agreement": {"margin": 0.03, "all methods but RPBE and CCSD(T) on a cluster and ωB97M-V on a cluster": {"on_each_member's_sign": {"agree": 3, "disagree": 0}, "on_each_pair's_order": {"agree": 3, "disagree": 0}}, "all methods": {"on_each_member's_sign": {"agree": 3, "disagree": 0}, "on_each_pair's_order": {"agree": 2, "disagree": 1}}, "HSE06-D3(BJ) against r²SCAN+rVV10": {"on_each_member's_sign": {"agree": 3, "disagree": 0}, "on_each_pair's_order": {"agree": 3, "disagree": 0}, "mean_difference": 0.0167, "mean_absolute_difference_as_percent_of_the_mean_size": 4.0, "mean_absolute_difference_in_changes_between_members_as_percent_of_their_mean_size": 12.5}, "rev-vdW-DF2 against r²SCAN+rVV10": {"on_each_member's_sign": {"agree": 3, "disagree": 0}, "on_each_pair's_order": {"agree": 3, "disagree": 0}, "mean_difference": -0.05, "mean_absolute_difference_as_percent_of_the_mean_size": 6.6, "mean_absolute_difference_in_changes_between_members_as_percent_of_their_mean_size": 12.5}, "RPBE against r²SCAN+rVV10": {"on_each_member's_sign": {"agree": 3, "disagree": 0}, "on_each_pair's_order": {"agree": 2, "disagree": 1}, "mean_difference": 0.0967, "mean_absolute_difference_as_percent_of_the_mean_size": 27.8, "mean_absolute_difference_in_changes_between_members_as_percent_of_their_mean_size": 86.1}, "CCSD(T) on a cluster against r²SCAN+rVV10": {"on_each_member's_sign": {"agree": 2, "disagree": 0}, "on_each_pair's_order": {"agree": 1, "disagree": 0}, "mean_difference": 0.15, "mean_absolute_difference_as_percent_of_the_mean_size": 15.9, "mean_absolute_difference_in_changes_between_members_as_percent_of_their_mean_size": 38.7}, "ωB97M-V on a cluster against r²SCAN+rVV10": {"on_each_member's_sign": {"agree": 2, "disagree": 0}, "on_each_pair's_order": {"agree": 1, "disagree": 0}, "mean_difference": 0.075, "mean_absolute_difference_as_percent_of_the_mean_size": 7.9, "mean_absolute_difference_in_changes_between_members_as_percent_of_their_mean_size": 9.7}}}, {"quantity": "the largest rise on the whole way from the reactants to the products, any desorption included, in eV", "methods_and_checks": [{"for": ["hydroxylated α-Al₂O₃(0001), with 15.3 bridging OH per nm²"], "about": "Plane-wave PAW DFT on slabs in VASP 6.6.1, with no zero-point terms. A learned potential proposed the structures, r²SCAN+rVV10 converged them, and any other method is a single point on those. This sort of step missed our check against measurements. Against 4 measured apparent activation energies, of silanes with silica's OH and of water with Al–CH₃, with zero-point terms added, r²SCAN+rVV10 was off by 0.27 eV on average (31% of their mean size), and too low in 2. On the same structures the error was 0.26 eV (30%) in HSE06-D3(BJ), 0.28 eV (33%) in rev-vdW-DF2, 0.48 eV (56%) in RPBE. Of 5 differences over 0.3 eV between those cases, r²SCAN+rVV10 had the right sign in 3, and was off by 0.45 eV (55%) on average. One reference was measured in supercritical CO₂, and one is our slope through two measured rates. No barrier of a metal precursor, or on a nitride, was checked. As a rough test of energies, one molecule's ligand exchanges in r²SCAN+rVV10 released this share of a whole cycle's measured heat, which includes the film's condensation: 72% for Al₂O₃. These checks, and any counts of repeated searches, are from calculations in our DFT code, another code. On our DFT code's structures for 81 cases, VASP's barriers and energies differed from that code's by a mean 0.016 eV in r²SCAN+rVV10 (1.4% of their mean size), by 0.009 eV or less in HSE06-D3(BJ) and RPBE (under 1%), and by 0.031 eV in rev-vdW-DF2 (3%). In the 38 quickest of 64 cases that were repeated whole, r²SCAN+rVV10's values differed by a median 0.013 eV (1%). But three of those searches ended with another path or site, and had values up to fourfold, or 1.5 eV, apart. RPBE has no dispersion term, so can put a state that dispersion binds, as it does a large adsorbed molecule, far too high. The methods' agreement is therefore also counted without it."}, {"for": ["α-cristobalite SiO₂(101) with 4.9 single silanols per nm²", "β-Si₃N₄(0001) with 6.0 NH₂ and 6.0 NH per nm²"], "about": "Plane-wave PAW DFT on slabs in VASP 6.6.1, with no zero-point terms. A learned potential proposed the structures, r²SCAN+rVV10 converged them, and any other method is a single point on those. This sort of step missed our check against measurements. Against 4 measured apparent activation energies, of silanes with silica's OH and of water with Al–CH₃, with zero-point terms added, r²SCAN+rVV10 was off by 0.27 eV on average (31% of their mean size), and too low in 2. On the same structures the error was 0.26 eV (30%) in HSE06-D3(BJ), 0.28 eV (33%) in rev-vdW-DF2, 0.48 eV (56%) in RPBE. Of 5 differences over 0.3 eV between those cases, r²SCAN+rVV10 had the right sign in 3, and was off by 0.45 eV (55%) on average. One reference was measured in supercritical CO₂, and one is our slope through two measured rates. No barrier of a metal precursor, or on a nitride, was checked. As a rough test of energies, one molecule's ligand exchanges in r²SCAN+rVV10 released this share of a whole cycle's measured heat, which includes the film's condensation: 72% for Al₂O₃. These checks, and any counts of repeated searches, are from calculations in our DFT code, another code. On our DFT code's structures for 81 cases, VASP's barriers and energies differed from that code's by a mean 0.016 eV in r²SCAN+rVV10 (1.4% of their mean size), by 0.009 eV or less in HSE06-D3(BJ) and RPBE (under 1%), and by 0.031 eV in rev-vdW-DF2 (3%). In the 38 quickest of 64 cases that were repeated whole, r²SCAN+rVV10's values differed by a median 0.013 eV (1%). But three of those searches ended with another path or site, and had values up to fourfold, or 1.5 eV, apart. RPBE has no dispersion term, so can put a state that dispersion binds, as it does a large adsorbed molecule, far too high. The methods' agreement is therefore also counted without it. A value “on a cluster” is a hybrid's on the slab, corrected to the named method on a cluster that is cut from it, and so isn't independent of that hybrid's."}], "members": [{"member": "hydroxylated α-Al₂O₃(0001), with 15.3 bridging OH per nm²", "note": "Its own record lists a doubt. A deeper minimum, in which a bond had already parted, isn't counted.", "r²SCAN+rVV10": 0.83, "HSE06-D3(BJ)": 0.71, "rev-vdW-DF2": 0.76, "RPBE": 0.72}, {"member": "α-cristobalite SiO₂(101) with 4.9 single silanols per nm²", "r²SCAN+rVV10": 0.79, "CCSD(T) on a cluster": 1.0, "HSE06-D3(BJ)": 0.86, "rev-vdW-DF2": 0.77, "RPBE": 1.31, "ωB97M-V on a cluster": 0.88}, {"member": "β-Si₃N₄(0001) with 6.0 NH₂ and 6.0 NH per nm²", "r²SCAN+rVV10": 1.1, "CCSD(T) on a cluster": 1.19, "HSE06-D3(BJ)": 1.08, "rev-vdW-DF2": 0.99, "RPBE": 1.08, "ωB97M-V on a cluster": 1.16}], "agreement": {"margin": 0.03, "all methods but RPBE and CCSD(T) on a cluster and ωB97M-V on a cluster": {"on_each_member's_sign": {"agree": 3, "disagree": 0}, "on_each_pair's_order": {"agree": 2, "disagree": 1}}, "all methods": {"on_each_member's_sign": {"agree": 3, "disagree": 0}, "on_each_pair's_order": {"agree": 1, "disagree": 2}}, "HSE06-D3(BJ) against r²SCAN+rVV10": {"on_each_member's_sign": {"agree": 3, "disagree": 0}, "on_each_pair's_order": {"agree": 2, "disagree": 1}, "mean_difference": -0.0233, "mean_absolute_difference_as_percent_of_the_mean_size": 7.7, "mean_absolute_difference_in_changes_between_members_as_percent_of_their_mean_size": 61.3}, "rev-vdW-DF2 against r²SCAN+rVV10": {"on_each_member's_sign": {"agree": 3, "disagree": 0}, "on_each_pair's_order": {"agree": 2, "disagree": 0, "too_close_to_tell": 1}, "mean_difference": -0.0667, "mean_absolute_difference_as_percent_of_the_mean_size": 7.4, "mean_absolute_difference_in_changes_between_members_as_percent_of_their_mean_size": 29.0}, "RPBE against r²SCAN+rVV10": {"on_each_member's_sign": {"agree": 3, "disagree": 0}, "on_each_pair's_order": {"agree": 1, "disagree": 2}, "mean_difference": 0.13, "mean_absolute_difference_as_percent_of_the_mean_size": 23.9, "mean_absolute_difference_in_changes_between_members_as_percent_of_their_mean_size": 203.2}, "CCSD(T) on a cluster against r²SCAN+rVV10": {"on_each_member's_sign": {"agree": 2, "disagree": 0}, "on_each_pair's_order": {"agree": 1, "disagree": 0}, "mean_difference": 0.15, "mean_absolute_difference_as_percent_of_the_mean_size": 15.9, "mean_absolute_difference_in_changes_between_members_as_percent_of_their_mean_size": 38.7}, "ωB97M-V on a cluster against r²SCAN+rVV10": {"on_each_member's_sign": {"agree": 2, "disagree": 0}, "on_each_pair's_order": {"agree": 1, "disagree": 0}, "mean_difference": 0.075, "mean_absolute_difference_as_percent_of_the_mean_size": 7.9, "mean_absolute_difference_in_changes_between_members_as_percent_of_their_mean_size": 9.7}}}, {"quantity": "the saddle's energy from the gas, in eV", "methods_and_checks": [{"for": ["hydroxylated α-Al₂O₃(0001), with 15.3 bridging OH per nm²"], "about": "Plane-wave PAW DFT on slabs in VASP 6.6.1, with no zero-point terms. A learned potential proposed the structures, r²SCAN+rVV10 converged them, and any other method is a single point on those. This sort of step missed our check against measurements. Against 4 measured apparent activation energies, of silanes with silica's OH and of water with Al–CH₃, with zero-point terms added, r²SCAN+rVV10 was off by 0.27 eV on average (31% of their mean size), and too low in 2. On the same structures the error was 0.26 eV (30%) in HSE06-D3(BJ), 0.28 eV (33%) in rev-vdW-DF2, 0.48 eV (56%) in RPBE. Of 5 differences over 0.3 eV between those cases, r²SCAN+rVV10 had the right sign in 3, and was off by 0.45 eV (55%) on average. One reference was measured in supercritical CO₂, and one is our slope through two measured rates. No barrier of a metal precursor, or on a nitride, was checked. As a rough test of energies, one molecule's ligand exchanges in r²SCAN+rVV10 released this share of a whole cycle's measured heat, which includes the film's condensation: 72% for Al₂O₃. These checks, and any counts of repeated searches, are from calculations in our DFT code, another code. On our DFT code's structures for 81 cases, VASP's barriers and energies differed from that code's by a mean 0.016 eV in r²SCAN+rVV10 (1.4% of their mean size), by 0.009 eV or less in HSE06-D3(BJ) and RPBE (under 1%), and by 0.031 eV in rev-vdW-DF2 (3%). In the 38 quickest of 64 cases that were repeated whole, r²SCAN+rVV10's values differed by a median 0.013 eV (1%). But three of those searches ended with another path or site, and had values up to fourfold, or 1.5 eV, apart. RPBE has no dispersion term, so can put a state that dispersion binds, as it does a large adsorbed molecule, far too high. The methods' agreement is therefore also counted without it."}, {"for": ["α-cristobalite SiO₂(101) with 4.9 single silanols per nm²", "β-Si₃N₄(0001) with 6.0 NH₂ and 6.0 NH per nm²"], "about": "Plane-wave PAW DFT on slabs in VASP 6.6.1, with no zero-point terms. A learned potential proposed the structures, r²SCAN+rVV10 converged them, and any other method is a single point on those. This sort of step missed our check against measurements. Against 4 measured apparent activation energies, of silanes with silica's OH and of water with Al–CH₃, with zero-point terms added, r²SCAN+rVV10 was off by 0.27 eV on average (31% of their mean size), and too low in 2. On the same structures the error was 0.26 eV (30%) in HSE06-D3(BJ), 0.28 eV (33%) in rev-vdW-DF2, 0.48 eV (56%) in RPBE. Of 5 differences over 0.3 eV between those cases, r²SCAN+rVV10 had the right sign in 3, and was off by 0.45 eV (55%) on average. One reference was measured in supercritical CO₂, and one is our slope through two measured rates. No barrier of a metal precursor, or on a nitride, was checked. As a rough test of energies, one molecule's ligand exchanges in r²SCAN+rVV10 released this share of a whole cycle's measured heat, which includes the film's condensation: 72% for Al₂O₃. These checks, and any counts of repeated searches, are from calculations in our DFT code, another code. On our DFT code's structures for 81 cases, VASP's barriers and energies differed from that code's by a mean 0.016 eV in r²SCAN+rVV10 (1.4% of their mean size), by 0.009 eV or less in HSE06-D3(BJ) and RPBE (under 1%), and by 0.031 eV in rev-vdW-DF2 (3%). In the 38 quickest of 64 cases that were repeated whole, r²SCAN+rVV10's values differed by a median 0.013 eV (1%). But three of those searches ended with another path or site, and had values up to fourfold, or 1.5 eV, apart. RPBE has no dispersion term, so can put a state that dispersion binds, as it does a large adsorbed molecule, far too high. The methods' agreement is therefore also counted without it. A value “on a cluster” is a hybrid's on the slab, corrected to the named method on a cluster that is cut from it, and so isn't independent of that hybrid's."}], "members": [{"member": "hydroxylated α-Al₂O₃(0001), with 15.3 bridging OH per nm²", "note": "Its own record lists a doubt. A deeper minimum, in which a bond had already parted, isn't counted.", "r²SCAN+rVV10": -0.49, "HSE06-D3(BJ)": -0.41, "rev-vdW-DF2": -0.41, "RPBE": 0.72}, {"member": "α-cristobalite SiO₂(101) with 4.9 single silanols per nm²", "r²SCAN+rVV10": 0.44, "CCSD(T) on a cluster": 0.7, "HSE06-D3(BJ)": 0.54, "rev-vdW-DF2": 0.52, "RPBE": 1.31, "ωB97M-V on a cluster": 0.54}, {"member": "β-Si₃N₄(0001) with 6.0 NH₂ and 6.0 NH per nm²", "r²SCAN+rVV10": 0.27, "CCSD(T) on a cluster": 0.56, "HSE06-D3(BJ)": 0.31, "rev-vdW-DF2": 0.3, "RPBE": 1.08, "ωB97M-V on a cluster": 0.38}], "agreement": {"margin": 0.03, "all methods but RPBE and CCSD(T) on a cluster and ωB97M-V on a cluster": {"on_each_member's_sign": {"agree": 3, "disagree": 0}, "on_each_pair's_order": {"agree": 3, "disagree": 0}}, "all methods": {"on_each_member's_sign": {"agree": 2, "disagree": 1}, "on_each_pair's_order": {"agree": 3, "disagree": 0}}, "HSE06-D3(BJ) against r²SCAN+rVV10": {"on_each_member's_sign": {"agree": 3, "disagree": 0}, "on_each_pair's_order": {"agree": 3, "disagree": 0}, "mean_difference": 0.0733, "mean_absolute_difference_as_percent_of_the_mean_size": 18.3, "mean_absolute_difference_in_changes_between_members_as_percent_of_their_mean_size": 6.5}, "rev-vdW-DF2 against r²SCAN+rVV10": {"on_each_member's_sign": {"agree": 3, "disagree": 0}, "on_each_pair's_order": {"agree": 3, "disagree": 0}, "mean_difference": 0.0633, "mean_absolute_difference_as_percent_of_the_mean_size": 15.8, "mean_absolute_difference_in_changes_between_members_as_percent_of_their_mean_size": 5.4}, "RPBE against r²SCAN+rVV10": {"on_each_member's_sign": {"agree": 2, "disagree": 1}, "on_each_pair's_order": {"agree": 3, "disagree": 0}, "mean_difference": 0.963, "mean_absolute_difference_as_percent_of_the_mean_size": 240.8, "mean_absolute_difference_in_changes_between_members_as_percent_of_their_mean_size": 43.0}, "CCSD(T) on a cluster against r²SCAN+rVV10": {"on_each_member's_sign": {"agree": 2, "disagree": 0}, "on_each_pair's_order": {"agree": 1, "disagree": 0}, "mean_difference": 0.275, "mean_absolute_difference_as_percent_of_the_mean_size": 77.5, "mean_absolute_difference_in_changes_between_members_as_percent_of_their_mean_size": 17.6}, "ωB97M-V on a cluster against r²SCAN+rVV10": {"on_each_member's_sign": {"agree": 2, "disagree": 0}, "on_each_pair's_order": {"agree": 1, "disagree": 0}, "mean_difference": 0.105, "mean_absolute_difference_as_percent_of_the_mean_size": 29.6, "mean_absolute_difference_in_changes_between_members_as_percent_of_their_mean_size": 5.9}}}, {"quantity": "the adsorption energy, in eV", "methods_and_checks": [{"for": ["hydroxylated α-Al₂O₃(0001), with 15.3 bridging OH per nm²"], "about": "Plane-wave PAW DFT on slabs in VASP 6.6.1, with no zero-point terms. A learned potential proposed the structures, r²SCAN+rVV10 converged them, and any other method is a single point on those. This sort of step missed our check against measurements. Against 4 measured apparent activation energies, of silanes with silica's OH and of water with Al–CH₃, with zero-point terms added, r²SCAN+rVV10 was off by 0.27 eV on average (31% of their mean size), and too low in 2. On the same structures the error was 0.26 eV (30%) in HSE06-D3(BJ), 0.28 eV (33%) in rev-vdW-DF2, 0.48 eV (56%) in RPBE. Of 5 differences over 0.3 eV between those cases, r²SCAN+rVV10 had the right sign in 3, and was off by 0.45 eV (55%) on average. One reference was measured in supercritical CO₂, and one is our slope through two measured rates. No barrier of a metal precursor, or on a nitride, was checked. As a rough test of energies, one molecule's ligand exchanges in r²SCAN+rVV10 released this share of a whole cycle's measured heat, which includes the film's condensation: 72% for Al₂O₃. These checks, and any counts of repeated searches, are from calculations in our DFT code, another code. On our DFT code's structures for 81 cases, VASP's barriers and energies differed from that code's by a mean 0.016 eV in r²SCAN+rVV10 (1.4% of their mean size), by 0.009 eV or less in HSE06-D3(BJ) and RPBE (under 1%), and by 0.031 eV in rev-vdW-DF2 (3%). In the 38 quickest of 64 cases that were repeated whole, r²SCAN+rVV10's values differed by a median 0.013 eV (1%). But three of those searches ended with another path or site, and had values up to fourfold, or 1.5 eV, apart. RPBE has no dispersion term, so can put a state that dispersion binds, as it does a large adsorbed molecule, far too high. The methods' agreement is therefore also counted without it."}, {"for": ["α-cristobalite SiO₂(101) with 4.9 single silanols per nm²", "β-Si₃N₄(0001) with 6.0 NH₂ and 6.0 NH per nm²"], "about": "Plane-wave PAW DFT on slabs in VASP 6.6.1, with no zero-point terms. A learned potential proposed the structures, r²SCAN+rVV10 converged them, and any other method is a single point on those. This sort of step missed our check against measurements. Against 4 measured apparent activation energies, of silanes with silica's OH and of water with Al–CH₃, with zero-point terms added, r²SCAN+rVV10 was off by 0.27 eV on average (31% of their mean size), and too low in 2. On the same structures the error was 0.26 eV (30%) in HSE06-D3(BJ), 0.28 eV (33%) in rev-vdW-DF2, 0.48 eV (56%) in RPBE. Of 5 differences over 0.3 eV between those cases, r²SCAN+rVV10 had the right sign in 3, and was off by 0.45 eV (55%) on average. One reference was measured in supercritical CO₂, and one is our slope through two measured rates. No barrier of a metal precursor, or on a nitride, was checked. As a rough test of energies, one molecule's ligand exchanges in r²SCAN+rVV10 released this share of a whole cycle's measured heat, which includes the film's condensation: 72% for Al₂O₃. These checks, and any counts of repeated searches, are from calculations in our DFT code, another code. On our DFT code's structures for 81 cases, VASP's barriers and energies differed from that code's by a mean 0.016 eV in r²SCAN+rVV10 (1.4% of their mean size), by 0.009 eV or less in HSE06-D3(BJ) and RPBE (under 1%), and by 0.031 eV in rev-vdW-DF2 (3%). In the 38 quickest of 64 cases that were repeated whole, r²SCAN+rVV10's values differed by a median 0.013 eV (1%). But three of those searches ended with another path or site, and had values up to fourfold, or 1.5 eV, apart. RPBE has no dispersion term, so can put a state that dispersion binds, as it does a large adsorbed molecule, far too high. The methods' agreement is therefore also counted without it. A value “on a cluster” is a hybrid's on the slab, corrected to the named method on a cluster that is cut from it, and so isn't independent of that hybrid's."}], "members": [{"member": "hydroxylated α-Al₂O₃(0001), with 15.3 bridging OH per nm²", "note": "Its own record lists a doubt. In its adsorbed state a bond of the surface's own has already changed. A deeper minimum, in which a bond had already parted, isn't counted.", "r²SCAN+rVV10": -0.9, "HSE06-D3(BJ)": -0.84, "rev-vdW-DF2": -0.77, "RPBE": 0.41}, {"member": "α-cristobalite SiO₂(101) with 4.9 single silanols per nm²", "r²SCAN+rVV10": -0.35, "CCSD(T) on a cluster": -0.31, "HSE06-D3(BJ)": -0.31, "rev-vdW-DF2": -0.25, "RPBE": 0.08, "ωB97M-V on a cluster": -0.34}, {"member": "β-Si₃N₄(0001) with 6.0 NH₂ and 6.0 NH per nm²", "r²SCAN+rVV10": -0.82, "CCSD(T) on a cluster": -0.63, "HSE06-D3(BJ)": -0.77, "rev-vdW-DF2": -0.69, "RPBE": 0.15, "ωB97M-V on a cluster": -0.78}], "agreement": {"margin": 0.03, "all methods but RPBE and CCSD(T) on a cluster and ωB97M-V on a cluster": {"on_each_member's_sign": {"agree": 3, "disagree": 0}, "on_each_pair's_order": {"agree": 3, "disagree": 0}}, "all methods": {"on_each_member's_sign": {"agree": 0, "disagree": 3}, "on_each_pair's_order": {"agree": 0, "disagree": 3}}, "HSE06-D3(BJ) against r²SCAN+rVV10": {"on_each_member's_sign": {"agree": 3, "disagree": 0}, "on_each_pair's_order": {"agree": 3, "disagree": 0}, "mean_difference": 0.05, "mean_absolute_difference_as_percent_of_the_mean_size": 7.2, "mean_absolute_difference_in_changes_between_members_as_percent_of_their_mean_size": 3.6}, "rev-vdW-DF2 against r²SCAN+rVV10": {"on_each_member's_sign": {"agree": 3, "disagree": 0}, "on_each_pair's_order": {"agree": 3, "disagree": 0}, "mean_difference": 0.12, "mean_absolute_difference_as_percent_of_the_mean_size": 17.4, "mean_absolute_difference_in_changes_between_members_as_percent_of_their_mean_size": 5.5}, "RPBE against r²SCAN+rVV10": {"on_each_member's_sign": {"agree": 0, "disagree": 3}, "on_each_pair's_order": {"agree": 0, "disagree": 3}, "mean_difference": 0.903, "mean_absolute_difference_as_percent_of_the_mean_size": 130.9, "mean_absolute_difference_in_changes_between_members_as_percent_of_their_mean_size": 160.0}, "CCSD(T) on a cluster against r²SCAN+rVV10": {"on_each_member's_sign": {"agree": 2, "disagree": 0}, "on_each_pair's_order": {"agree": 1, "disagree": 0}, "mean_difference": 0.115, "mean_absolute_difference_as_percent_of_the_mean_size": 19.7, "mean_absolute_difference_in_changes_between_members_as_percent_of_their_mean_size": 31.9}, "ωB97M-V on a cluster against r²SCAN+rVV10": {"on_each_member's_sign": {"agree": 2, "disagree": 0}, "on_each_pair's_order": {"agree": 1, "disagree": 0}, "mean_difference": 0.025, "mean_absolute_difference_as_percent_of_the_mean_size": 4.3, "mean_absolute_difference_in_changes_between_members_as_percent_of_their_mean_size": 6.4}}}, {"quantity": "the reaction energy, in eV", "methods_and_checks": [{"for": ["hydroxylated α-Al₂O₃(0001), with 15.3 bridging OH per nm²"], "about": "Plane-wave PAW DFT on slabs in VASP 6.6.1, with no zero-point terms. A learned potential proposed the structures, r²SCAN+rVV10 converged them, and any other method is a single point on those. This sort of step missed our check against measurements. Against 4 measured apparent activation energies, of silanes with silica's OH and of water with Al–CH₃, with zero-point terms added, r²SCAN+rVV10 was off by 0.27 eV on average (31% of their mean size), and too low in 2. On the same structures the error was 0.26 eV (30%) in HSE06-D3(BJ), 0.28 eV (33%) in rev-vdW-DF2, 0.48 eV (56%) in RPBE. Of 5 differences over 0.3 eV between those cases, r²SCAN+rVV10 had the right sign in 3, and was off by 0.45 eV (55%) on average. One reference was measured in supercritical CO₂, and one is our slope through two measured rates. No barrier of a metal precursor, or on a nitride, was checked. As a rough test of energies, one molecule's ligand exchanges in r²SCAN+rVV10 released this share of a whole cycle's measured heat, which includes the film's condensation: 72% for Al₂O₃. These checks, and any counts of repeated searches, are from calculations in our DFT code, another code. On our DFT code's structures for 81 cases, VASP's barriers and energies differed from that code's by a mean 0.016 eV in r²SCAN+rVV10 (1.4% of their mean size), by 0.009 eV or less in HSE06-D3(BJ) and RPBE (under 1%), and by 0.031 eV in rev-vdW-DF2 (3%). In the 38 quickest of 64 cases that were repeated whole, r²SCAN+rVV10's values differed by a median 0.013 eV (1%). But three of those searches ended with another path or site, and had values up to fourfold, or 1.5 eV, apart. RPBE has no dispersion term, so can put a state that dispersion binds, as it does a large adsorbed molecule, far too high. The methods' agreement is therefore also counted without it."}, {"for": ["α-cristobalite SiO₂(101) with 4.9 single silanols per nm²", "β-Si₃N₄(0001) with 6.0 NH₂ and 6.0 NH per nm²"], "about": "Plane-wave PAW DFT on slabs in VASP 6.6.1, with no zero-point terms. A learned potential proposed the structures, r²SCAN+rVV10 converged them, and any other method is a single point on those. This sort of step missed our check against measurements. Against 4 measured apparent activation energies, of silanes with silica's OH and of water with Al–CH₃, with zero-point terms added, r²SCAN+rVV10 was off by 0.27 eV on average (31% of their mean size), and too low in 2. On the same structures the error was 0.26 eV (30%) in HSE06-D3(BJ), 0.28 eV (33%) in rev-vdW-DF2, 0.48 eV (56%) in RPBE. Of 5 differences over 0.3 eV between those cases, r²SCAN+rVV10 had the right sign in 3, and was off by 0.45 eV (55%) on average. One reference was measured in supercritical CO₂, and one is our slope through two measured rates. No barrier of a metal precursor, or on a nitride, was checked. As a rough test of energies, one molecule's ligand exchanges in r²SCAN+rVV10 released this share of a whole cycle's measured heat, which includes the film's condensation: 72% for Al₂O₃. These checks, and any counts of repeated searches, are from calculations in our DFT code, another code. On our DFT code's structures for 81 cases, VASP's barriers and energies differed from that code's by a mean 0.016 eV in r²SCAN+rVV10 (1.4% of their mean size), by 0.009 eV or less in HSE06-D3(BJ) and RPBE (under 1%), and by 0.031 eV in rev-vdW-DF2 (3%). In the 38 quickest of 64 cases that were repeated whole, r²SCAN+rVV10's values differed by a median 0.013 eV (1%). But three of those searches ended with another path or site, and had values up to fourfold, or 1.5 eV, apart. RPBE has no dispersion term, so can put a state that dispersion binds, as it does a large adsorbed molecule, far too high. The methods' agreement is therefore also counted without it. A value “on a cluster” is a hybrid's on the slab, corrected to the named method on a cluster that is cut from it, and so isn't independent of that hybrid's."}], "members": [{"member": "hydroxylated α-Al₂O₃(0001), with 15.3 bridging OH per nm²", "note": "Its own record lists a doubt. A deeper minimum, in which a bond had already parted, isn't counted.", "r²SCAN+rVV10": -0.25, "HSE06-D3(BJ)": -0.34, "rev-vdW-DF2": -0.2, "RPBE": 0.37}, {"member": "α-cristobalite SiO₂(101) with 4.9 single silanols per nm²", "r²SCAN+rVV10": 0.03, "HSE06-D3(BJ)": -0.05, "rev-vdW-DF2": 0.07, "RPBE": 0.25}, {"member": "β-Si₃N₄(0001) with 6.0 NH₂ and 6.0 NH per nm²", "r²SCAN+rVV10": 0.23, "CCSD(T) on a cluster": 0.19, "HSE06-D3(BJ)": 0.09, "rev-vdW-DF2": 0.2, "RPBE": 0.56, "ωB97M-V on a cluster": 0.13}], "agreement": {"margin": 0.03, "all methods but RPBE and CCSD(T) on a cluster and ωB97M-V on a cluster": {"on_each_member's_sign": {"agree": 2, "disagree": 1}, "on_each_pair's_order": {"agree": 3, "disagree": 0}}, "all methods": {"on_each_member's_sign": {"agree": 1, "disagree": 2}, "on_each_pair's_order": {"agree": 2, "disagree": 1}}, "HSE06-D3(BJ) against r²SCAN+rVV10": {"on_each_member's_sign": {"agree": 2, "disagree": 0, "too_close_to_tell": 1}, "on_each_pair's_order": {"agree": 3, "disagree": 0}, "mean_difference": -0.103, "mean_absolute_difference_as_percent_of_the_mean_size": 60.8, "mean_absolute_difference_in_changes_between_members_as_percent_of_their_mean_size": 12.5}, "rev-vdW-DF2 against r²SCAN+rVV10": {"on_each_member's_sign": {"agree": 2, "disagree": 0, "too_close_to_tell": 1}, "on_each_pair's_order": {"agree": 3, "disagree": 0}, "mean_difference": 0.02, "mean_absolute_difference_as_percent_of_the_mean_size": 23.5, "mean_absolute_difference_in_changes_between_members_as_percent_of_their_mean_size": 16.7}, "RPBE against r²SCAN+rVV10": {"on_each_member's_sign": {"agree": 1, "disagree": 1, "too_close_to_tell": 1}, "on_each_pair's_order": {"agree": 2, "disagree": 1}, "mean_difference": 0.39, "mean_absolute_difference_as_percent_of_the_mean_size": 229.4, "mean_absolute_difference_in_changes_between_members_as_percent_of_their_mean_size": 83.3}}}]}